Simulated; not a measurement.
{"formula": "Rb2C2O4", "space_group": "Pbam", "property": "band gap", "method": {"name": "HSE06, without phonons or spin–orbit coupling, but for the values that name the coupling", "program": "dft"}, "notes": ["Coordinates of k are in the reciprocal axes of the conventional cell."], "values": {"band_gap_eV": 4.69, "gap_type": "direct", "valence_top_at": "zone-boundary point k = (0, 0, 0.5)", "conduction_bottom_at": "zone-boundary point k = (0, 0, 0.5)", "least_direct_gap_eV": 4.69, "band_gap_with_spin_orbit_eV": 4.69}, "structure": {"cell": {"a": 6.307, "b": 11.304, "c": 3.601}, "sites": [["Rb", "4g", 0.0957, 0.1514, 0], ["C", "4h", 0.0682, 0.4411, 0.5], ["O", "4h", 0.0325, 0.6549, 0.5], ["O", "4h", 0.2338, 0.9524, 0.5]], "relaxed_in": "r²SCAN", "starting_structure": "a calculated one from the Materials Project"}, "ground_state": {"method": "r²SCAN", "program": "dft", "energy_above_hull_meV_per_atom": 29, "band_gap_eV": 3.41, "magnetic_order": "none"}, "notes_on_the_results": {"notes": ["Spin–orbit coupling doesn't change the gap in r²SCAN on this structure, and so is taken not to change HSE06's."], "on_the_method": {"known_error": "In our tests on crystals other than halides to which it gave 4 to 6 eV, HSE06 missed 14 measured band gaps by 0.4 eV on average, nearly always too narrow, and 28 edges of absorption by as much, either way."}}, "run_times": {"this_property": ["HSE06 single point with band energies (16 atoms, 30 k-points, bands at 6 k-points): 15 s on 16 vCPUs (AMD EPYC).", "r²SCAN+SOC single point with band energies (16 atoms, 36 k-points, with a search for the band edges over many further k-points): 11 s on 16 vCPUs (AMD EPYC).", "Together these used 6.9 vCPU-minutes.", "Of these, the runs added for a study of the band edges with spin–orbit coupling (methods run: r²SCAN+SOC) used 2.9 vCPU-minutes.", "A calculation may also rest on runs that weren't added for it."]}}